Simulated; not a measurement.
{"formula": "LaMg9Pd2", "space_group": "I4_1/amd", "property": "optical response and colour of a metal", "method": {"name": "r²SCAN", "program": "dft", "known_error": "In our tests on 21 metals, its reflectance near 633 nm missed the measured one by 4 percentage points in the median, but by 19 to 28 in copper, TiN and AuAl₂, and in an earlier test by 38 in VN."}, "notes": ["The spectrum is that of independent particles, without local fields or spin–orbit coupling. The free electrons' damping isn't calculated, but taken as 0.1 eV. The transitions between bands are smeared by 0.1 eV, and their lifetimes, which would smooth peaks and dips, are left out.", "A reflectance is a flat surface's at normal incidence, and the colour is that of its mirror reflection in daylight. They and ε are means over polarisations. The film is free-standing and has that mean ε, and the sunlight is AM1.5G. The sphere is far smaller than the wavelength, and a value for a range is a mean over photon energy. The dip is the lowest clear local minimum from 390 to 750 nm, and its place is only rough.", "r²SCAN misplaces the f levels of La, so the transitions from or to them are unreliable.", "The lowest plasmon is taken as the first energy at which ε₁ rises through zero with an ε₂ under 2, or under 5 if that zero is sharp. The strongest peak of energy loss can lie far higher. Over 8 eV ε₁ often grazes zero, so the plasmon can be many eV wide, and another zero could have counted. Its energy hasn't been tested against measurement."], "structure": {"origin_choice": 2, "cell": {"a": 11.716, "c": 7.57}, "sites": [["La", "4a", 0, 0.75, 0.125], ["Mg", "4b", 0, 0.25, 0.375], ["Mg", "32i", 0.1226, 0.0519, 0.1911], ["Pd", "8d", 0, 0, 0.5]], "relaxed_in": "r²SCAN", "starting_structure": "a calculated one from the Alexandria database"}, "values": {"unscreened_plasma_energy_of_free_electrons_eV": 2.97, "least_unscreened_plasma_energy_over_polarisations_eV": 2.78, "polarisation_of_plasmon_and_onset": "none, as they are those of the mean ε", "lowest_plasmon_eV": 10.7, "interband_onset_eV": null, "reflectance_percent": {"450 nm": 57, "550 nm": 68, "633 nm": 71, "650 nm": 72}, "permittivity_at_633_nm": {"ε1": -13, "ε2": 13}, "dip_in_reflectance": {"wavelength_nm": 410, "reflectance_percent": 56}, "interband_ε2": {"0.5 eV": 120, "0.75 eV": 57, "1 eV": 44, "1.25 eV": 31, "1.5 eV": 26, "2 eV": 13, "3 eV": 9.6, "5 eV": 2.8}, "plasmonic_quality_−ε1/ε2_at_633_nm": 0.97, "colour_CIELAB": {"L*": 86, "a*": 1, "b*": 8, "C*": 9}, "sunlight_absorbed_by_an_opaque_piece_percent": 28, "daylight_through_a_10_nm_film_percent": 33, "width_of_hyperbolic_range_eV": 0.0, "absorption_of_a_small_sphere_in_water_um2_per_um3": {"400 to 700 nm": 21, "700 to 1350 nm": 3.6}, "mean_interband_ε2_from_800_to_2500_nm": 48}, "ground_state": {"method": "r²SCAN", "program": "dft", "energy_above_hull_meV_per_atom": 27, "magnetic_order": "none"}, "notes_on_the_results": {"notes": ["The free electrons' plasma energy is 2.97 eV (3.1 across c and 2.8 along c). With the transitions between bands, the lowest plasmon lies at 10.70 eV, where the mean ε₁ rises through zero and ε₂, with the free electrons' part, is 0.55.", "The mean ε₂ of the transitions between bands is already over 1 at 0.3 eV, the lowest energy that is looked at, so no onset is given. A clear window, in which it stays under 1 just above the plasmon, is looked for only where the plasmon lies under 5 eV.", "At 633 nm, depending on the polarisation, it reflects 73% across c and 68% along c, a contrast of 5 points.", "The absorption of a small sphere of it in water has no strong, clear peak between 0.5 and 5 eV, but rises to 193 μm² per μm³ by 5 eV. The sphere's plasmon needs ε₁ near −3.5 and a small ε₂."]}, "run_times": {"this_property": ["r²SCAN single point with independent-particle optics (24 atoms, 160 k-points, 80-point k-mesh for the optics, 330 bands, k·p interpolation between the k-points): 75 s on 16 vCPUs (AMD EPYC)."]}}